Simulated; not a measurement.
{"formula": "Cu3Sn4", "space_group": "R-3m", "property": "optical response and colour of a metal", "method": {"name": "r²SCAN", "program": "dft", "known_error": "In our tests on 21 metals, its reflectance near 633 nm missed the measured one by 4 percentage points in the median, but by 19 to 28 in copper, TiN and AuAl₂, and in an earlier test by 38 in VN."}, "notes": ["The spectrum is that of independent particles, without local fields or spin–orbit coupling. The free electrons' damping isn't calculated, but taken as 0.1 eV. The transitions between bands are smeared by 0.1 eV, and their lifetimes, which would smooth peaks and dips, are left out.", "A reflectance is a flat surface's at normal incidence, and the colour is that of its mirror reflection in daylight. They and ε are means over polarisations. The film is free-standing and has that mean ε, and the sunlight is AM1.5G. The sphere is far smaller than the wavelength, and a value for a range is a mean over photon energy.", "r²SCAN puts the filled d bands of Cu too high, so any transitions from them begin too low, in a true metal by some tenths of an eV.", "The lowest plasmon is taken as the first energy at which ε₁ rises through zero with an ε₂ under 2, or under 5 if that zero is sharp. The strongest peak of energy loss can lie far higher. Over 8 eV ε₁ often grazes zero, so the plasmon can be many eV wide, and another zero could have counted. Its energy hasn't been tested against measurement.", "The remaining notes are on the crystal's structure and ground state.", "r²SCAN puts grey tin, the reference for Sn, about 0.1 eV per atom too far below white tin, the metal (against the real difference in Mehl et al., arXiv:2010.07168). So a metal's formation energy can be about 0.1 eV too high for each Sn atom, as our fit to measured intermetallics also finds, with a wide scatter. That changes its energy above the hull only where elemental Sn is a competing phase."], "structure": {"cell": {"a": 4.292, "c": 26.399}, "sites": [["Cu", "3a", 0, 0, 0], ["Cu", "6c", 0, 0, 0.0946], ["Sn", "6c", 0, 0, 0.2015], ["Sn", "6c", 0, 0, 0.3788]], "relaxed_in": "r²SCAN", "starting_structure": "a calculated one from the Alexandria database"}, "values": {"unscreened_plasma_energy_of_free_electrons_eV": 7.36, "least_unscreened_plasma_energy_over_polarisations_eV": 7.03, "polarisation_of_plasmon_and_onset": "none, as they are those of the mean ε", "lowest_plasmon_eV": 14.0, "interband_onset_eV": null, "reflectance_percent": {"450 nm": 75, "550 nm": 79, "633 nm": 78, "650 nm": 78}, "permittivity_at_633_nm": {"ε1": -26, "ε2": 26}, "interband_ε2": {"0.5 eV": 104, "0.75 eV": 76, "1 eV": 50, "1.25 eV": 41, "1.5 eV": 35, "2 eV": 24, "3 eV": 8.7, "5 eV": 5.7}, "plasmonic_quality_−ε1/ε2_at_633_nm": 1.0, "colour_CIELAB": {"L*": 91, "a*": -1, "b*": 3, "C*": 3}, "sunlight_absorbed_by_an_opaque_piece_percent": 21, "daylight_through_a_10_nm_film_percent": 16, "width_of_hyperbolic_range_eV": 0.0, "absorption_of_a_small_sphere_in_water_um2_per_um3": {"400 to 700 nm": 10, "700 to 1350 nm": 2.3}, "mean_interband_ε2_from_800_to_2500_nm": 58}, "ground_state": {"method": "r²SCAN", "program": "dft", "energy_above_hull_meV_per_atom": 57, "magnetic_order": "none"}, "notes_on_the_results": {"notes": ["The free electrons' plasma energy is 7.36 eV (7.5 across c and 7.0 along c). With the transitions between bands, the lowest plasmon lies at 14.00 eV, where the mean ε₁ rises through zero and ε₂, with the free electrons' part, is 0.47.", "The mean ε₂ of the transitions between bands is already over 1 at 0.3 eV, the lowest energy that is looked at, so no onset is given. A clear window, in which it stays under 1 just above the plasmon, is looked for only where the plasmon lies under 5 eV.", "The absorption of a small sphere of it in water has no strong, clear peak between 0.5 and 5 eV, but rises to 85 μm² per μm³ by 5 eV. The sphere's plasmon needs ε₁ near −3.5 and a small ε₂.", "The remaining notes are on the crystal's structure and ground state.", "The crystal's relaxation began in space group C2/m with 7 atoms in the primitive cell, and ended within 0.03 Å of the higher symmetry of space group R-3m."]}, "run_times": {"this_property": ["r²SCAN single point with independent-particle optics (7 atoms, 400 k-points, 100-point k-mesh for the optics, 99 bands, k·p interpolation between the k-points): 2.4 min on 4 vCPUs (Intel Xeon)."]}}